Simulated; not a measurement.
{"formula": "HfFe4B2", "space_group": "P4_2/mnm", "property": "magnetocrystalline anisotropy and orbital moments", "method": {"name": "r²SCAN with spin–orbit coupling, in the projected form, by second variation, summed by tetrahedra, without the spins' canting", "program": "dft", "known_error": "On 20 ferromagnetic metals in our tests, given their measured structures and orders, it had the measured easy direction for 16 and the anisotropy constant within a factor of two for 10, but another order can reverse its sign. r²SCAN has no unique form for spins that can tilt. On 60 random magnets with small cells, in the DFT code but with smearing, older PAW data and coarser k-meshes, the spin–orbit part in its multicollinear form, which we trust less, differed from the projected form's by a median of 21%, and had the other sign for 6."}, "notes": ["These values belong to the calculated collinear order, which may well not be the real one, and another order would have others.", "The anisotropy field is 2K/M, the magnetic hardness is √(K/μ₀M²), and the bound on the energy product is for a coercivity as large as that field.", "With so heavy an element, second variation can be a third off a self-consistent result.", "The anisotropy is for 0 K, and includes the dipolar energy. We haven't tested the orbital moments against measurements.", "The remaining notes are on the crystal's structure and ground state.", "r²SCAN puts the magnetic metals Cr, Fe and Co too low in energy beside many of their compounds, so one that has been made can seem unstable, most of all where that element is among its competing phases.", "r²SCAN can give a metal moments that are too large, or that the real one lacks, and can choose the wrong order."], "structure": {"cell": {"a": 7.002, "c": 3.095}, "sites": [["Hf", "2a", 0, 0, 0], ["Fe", "8i", 0.1717, 0.5833, 0], ["B", "4f", 0.289, 0.289, 0]], "relaxed_in": "r²SCAN", "starting_structure": "a calculated one from the Alexandria database"}, "values": {"anisotropy_constant_MJ_per_m3": 1.48, "anisotropy_energy_meV_per_magnetic_atom": 0.18, "easy_axis": "c", "direction_is_clear_of_the_k_point_error": true, "anisotropy_field_T": 2.9, "magnetic_hardness_parameter": 1.06, "bound_on_the_energy_product_kJ_per_m3": 332, "spin_magnetisation_T": 1.29, "orbital_moments_μB": {"spins along c": {"Hf": -0.021, "Fe": 0.059, "B": -0.004}, "spins along a": {"Hf": -0.024, "Fe": 0.054, "B": -0.004}}}, "ground_state": {"method": "r²SCAN", "program": "dft", "energy_above_hull_meV_per_atom": 152, "magnetic_order": "ferromagnetic"}, "notes_on_the_results": {"notes": ["Spin–orbit coupling is added to the collinear state by second variation. In r²SCAN the spin moments within atomic spheres are Hf −0.19, Fe 2.28, B −0.13 μB.", "The easy axis is c. Spins at right angles to it, along a, cost 0.176 meV per magnetic atom more, so K = 1.48 MJ/m³, to within about 0.05 from the k-points and how they are summed.", "In meV per magnetic atom, the energy along a less that along c is made of +0.159 from spin–orbit coupling in second variation with smearing, +0.006 from removing the smearing and +0.010 from the dipolar fields between the atoms (without a sample's shape). Half the change in each element's spin–orbit energy is Hf +0.108, Fe +0.054, B +0.000. That splits what two elements cause together equally between them, and would add up to the first part if second order were exact.", "Orbital moments are means over a site's atoms, projected on orthogonalised (Löwdin) atomic orbitals, in second variation, and positive where parallel to the atom's spin.", "The dipolar part is summed over the spin density of the run without spin–orbit coupling. It leaves out each atom's field on itself, taking an atom to be all the points that lie nearest to it. With touching spheres as the atoms, it would be +0.011 meV per magnetic atom, in place of +0.010.", "In its projected form, r²SCAN sees the spin density only along the direction that is being tested, so a tilt of the spins away from that direction has no exchange field. Symmetry lets the spins cant when they lie along some of these directions. The projected form leaves out the energy of that canting, which can exceed the whole anisotropy, and reverse its sign.", "The finest k-mesh has 2,048 points. The directions' energies are summed on it by tetrahedra, which have no smearing but converge more slowly with the k-mesh. The density, the spin and orbital moments and the elements' shares have a Gaussian smearing of 0.1 eV. The PAW data and the cutoff, of 561 eV, are the defaults of the DFT code."]}, "run_times": {"this_property": ["r²SCAN single point (14 atoms, 256 k-points, spin-polarised): 89 s on 4 vCPUs (Intel Xeon).", "NumPy and SciPy, dipolar sum over the spin density: 16 s on 4 vCPUs (Intel Xeon).", "r²SCAN single point with force-theorem magnetic anisotropy, continued from the converged state (14 atoms, 256 k-points, 2,048-point k-mesh for the non-self-consistent bands, spin-polarised): 14 min on 4 vCPUs (Intel Xeon).", "Together these used 62 vCPU-minutes."]}}